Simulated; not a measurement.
{"formula": "Sr2NF", "space_group": "R3m", "property": "electric field gradients and quadrupole couplings", "method": {"name": "r²SCAN", "program": "dft", "known_error": "In our tests on 74 crystals, 83 quadrupole couplings of various elements lay typically 10% from the measured ones, and within 25% four times in five, though small ones can be far off."}, "notes": ["The gradients are for atoms at rest. Vzz is the tensor's principal value of largest size. A coupling is the size of eQVzz/h, for the isotope's tabulated quadrupole moment Q (Stone, IAEA, INDC(NDS)-0833, 2021). A site's number counts its element's sites in the structure's order.", "The remaining notes are on the crystal's structure and ground state.", "The gap in r²SCAN is typically 20 to 30% too narrow, by our tests."], "structure": {"cell": {"a": 3.703, "c": 19.242}, "sites": [["Sr", "3a", 0, 0, 0], ["Sr", "3a", 0, 0, 0.1886], ["N", "3a", 0, 0, 0.5937], ["F", "3a", 0, 0, 0.422]], "relaxed_in": "r²SCAN", "starting_structure": "a calculated one from the Alexandria database"}, "values": {"sites": {"Sr1": {"Vzz_1e21_V_per_m2": 3.91, "asymmetry": 0.0, "isotope": "87Sr", "quadrupole_coupling_size_MHz": 28.8, "highest_NQR_line_MHz": 4.8}, "Sr2": {"Vzz_1e21_V_per_m2": 2.85, "asymmetry": 0.0, "isotope": "87Sr", "quadrupole_coupling_size_MHz": 21.0, "highest_NQR_line_MHz": 3.51}, "N": {"Vzz_1e21_V_per_m2": 0.55, "asymmetry": 0.0, "Vzz_axis": "along c", "isotope": "14N", "quadrupole_coupling_size_MHz": 0.272, "highest_NQR_line_MHz": 0.204}, "F": {"Vzz_1e21_V_per_m2": -1.03, "asymmetry": 0.0}}}, "ground_state": {"method": "r²SCAN", "program": "dft", "energy_above_hull_meV_per_atom": 60, "magnetic_order": "none"}, "notes_on_the_results": {"notes": ["By Löwdin's projections, N's p orbital along the axis of Vzz holds 1.40 electrons, and the two across it 1.41 each on average. These counts move charge from anions to cations, so they compare only between sites with like neighbours, and to about 0.03 electron. In our tests an imbalance of under 0.2 electron followed the gradient poorly.", "The remaining notes are on the crystal's structure and ground state.", "The crystal lies 60 meV per atom above another structure of this formula, one built by analogy in space group R-3m."]}, "run_times": {"this_property": ["r²SCAN single point with electric field gradients (4 atoms, 500 k-points): 6 s on 4 vCPUs (Intel Xeon).", "r²SCAN single point (4 atoms, 500 k-points): 7 s on 4 vCPUs (Intel Xeon).", "Together these used 52 vCPU-seconds."]}}